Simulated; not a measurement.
{"formula": "C", "crystal": "diamond", "space_group": "Fd-3m", "property": "how much a point defect lowers the lattice thermal conductivity", "of": {"defect": "N on C's site", "site": "8a (0.125, 0.125, 0.125)", "charge": 0, "unpaired_electrons": 1, "guest's_distance_from_that_site_in_r²SCAN_Å": 0.23, "masses_amu": {"N": 14.0, "C": 12.0}, "1e20_per_cm3_as_percent_of_the_atoms": 0.056}, "series": ["Defects on C's site in diamond, at a charge of 0, as scatterers of heat", "N on C's site in diamond, at each charge, as a scatterer of heat", "N on C's site in different crystals, at a charge of 0, as a scatterer of heat"], "method": {"programs": "VASP 6.6.1 for the forces, phono3py 4.13 for three-phonon scattering and the Boltzmann equation, FourPhonon 1.3 for four-phonon scattering, and our own scripts for the sum over the three lowest branches, isotope scattering (by Tamura's formula), relaxations, force constants and T-matrix", "steps": ["The defect's spin and starting structure were taken from a separate search of ours in VASP, among several structures. By that search's energies in r²SCAN, set against HSE06's band edges, this is its stable charge for Fermi levels from 3.37 to 4.6 eV above the valence-band top, in a gap of 5.3 eV.", "It was relaxed in r²SCAN in supercells of 64 and 216 sites, and from r²SCAN's structure in HSE06 and in PBEsol in 64, each at that method's own lattice constants, with its spin held. Since one k-point can distort a defect in the small supercell, r²SCAN relaxed it there with 4 symmetric ones, and the force that one alone then leaves was taken out of the other two methods' relaxations. Its distances and stretching constants are given for the large supercell in r²SCAN, and for the small one in the other two. ", "In each of those, force constants were calculated for the guest and its first neighbours, and for any far-moved or spin-bearing atoms and their neighbours, by moves of ±0.02 Å, with symmetry used for equivalent atoms. In r²SCAN's small supercell that was done for the nearest 17 atoms, out to about the second neighbours, and every method takes the outer ones' part from there. HSE06 and PBEsol take the change from the small supercell to the large one from r²SCAN. Further out, to about 7 Å, the change in the force constants comes from the defect's strain and the pure crystal's third-order constants.", "Each phonon's rate of scattering is the T-matrix's, which holds to all orders for one defect in an endless crystal (after Mingo and others, 2010). It's averaged over the defect's orientations, multiplied by the concentration, and added to the phonon's other rates. A rate that is given for a frequency is a weighted mean over the phonons within about 12% of it, each scaled to it as the fourth power (or within about 20% and as the square, for the pure crystal's). So near a sharp resonance it can be far from the rate at that very frequency. Mass and bonds interfere, so their separate parts don't add up to the whole. A resonance here is a frequency at which one scattering channel's phase shift rises through an odd multiple of π/2, where that channel scatters as strongly as it can. It may be sharp or very broad, and is counted only if the shift goes on by at least 0.1π before it falls back. The shifts are found with the crystal's spectrum smoothed over about 0.2% of its highest frequency, so a resonance that needs a sharper feature of that spectrum, such as a flat band's edge, isn't counted. In 200 tests on coarser grids of frequencies and wavevectors, 96% gave the same result within 3%. In the others the lowest resonance moved by up to 60%, or was found on only one grid.", "The pure crystal was relaxed in each method, at 0 K and with no thermal expansion. HSE06's was relaxed in r²SCAN with the hybrid's change in the forces and stress added, as found in a supercell of 64 atoms.", "Its harmonic force constants come from moving each atom by ±0.02 Å, in r²SCAN in a supercell of 216 atoms. HSE06's and PBEsol's are those, plus the method's own difference from r²SCAN in 64 atoms. Each supercell has one k-point, away from Γ, and a cutoff of 420 eV.", "Its third- and fourth-order constants were fitted to the forces in small, randomly shaken supercells, in r²SCAN and in PBEsol. HSE06 has no fit of its own. It takes r²SCAN's, with the third order multiplied by 1.06, the ratio of the two methods' cubic forces in one shaken supercell.", "The conductivity is the lattice's alone, with three-phonon, four-phonon and natural isotope scattering, and is a mean over directions unless one is named. Relaxation times were summed over a mesh of 29,791 wavevectors, except in the three lowest branches, which our own script summed over 6,000 distinct ones that crowd towards Γ. There the three- and four-phonon rates are interpolated, with the three-phonon ones near Γ calculated on meshes two and four times as fine. For longer waves than were calculated, both are taken to fall as the square of the frequency. What the full solution of the Boltzmann equation adds to the relaxation times' result was taken from a mesh of 9,261 wavevectors, and the tunnelling between branches was added."], "known_error": "This method missed our pass mark against measurements at 300 K. For 11 impurities that give few free carriers, r²SCAN's added thermal resistivity is typically off by a factor of 1.6, either way, where the mark was 1.5. The worst three are off by 2.5 to 3, and the conductivity itself typically by 22%. Of 21 pairs of their samples that differ clearly, 15 are in the right order. A twelfth impurity gave no result. The change in the force constants is cut off beyond the nearest atoms, in every method alike. Against r²SCAN's own forces for a frozen sound wave, on ten dopants, that put the bonds' part of the scattering off by about 10% in the middle of the acoustic band, and by a typical factor of 1.5 (2.7 at worst) at the lowest frequencies tested, either way. Against published calculations of 12 defects, r²SCAN's added resistivity is within 40% for nine. For three shallow dopants it's about two to four times smaller than theirs, which we haven't explained."}, "results": {"r²SCAN": {"mean_conductivity_at_300_K_W_per_m_K": {"pure": 2250, "1e17 per cm³": 2250, "1e18 per cm³": 2200, "1e19 per cm³": 1880, "1e20 per cm³": 1030, "1e21 per cm³": 428}, "defects_per_cm3_that_lower_it_by": {"a tenth": 5.4e+18, "half": 7.7e+19}, "with_1e20_defects_per_cm3": {"fall_at_300_K_percent": 54, "added_thermal_resistivity_at_300_K_m_K_per_kW": 0.53, "conductivity_at_300_K_with_part_of_the_scattering_W_per_m_K": {"the change of mass alone": 2140, "the change of the bonds alone": 1080}, "other_conductivities_W_per_m_K": {"at 200 K": {"pure": 4770, "with_defects": 2120}, "at 400 K": {"pure": 1540, "with_defects": 780}, "at 600 K": {"pure": 964, "with_defects": 590}, "with boundaries that limit free paths to 20 nm, at 300 K": {"pure": 77.9, "with_defects": 69.3}, "with boundaries that limit free paths to 100 nm, at 300 K": {"pure": 314, "with_defects": 218}, "with boundaries that limit free paths to 1000 nm, at 300 K": {"pure": 1220, "with_defects": 558}}, "below_which_half_of_the_heat_is_carried_by_relaxation_times_at_300_K": {"frequency_THz": {"pure": 14}, "free_path_nm": {"pure": 500}}, "mean_scattering_rates_of_phonons_at_300_K_per_ns": {"4 THz": {"by_the_defects": 0.096, "by_their_mass_alone": 0.0012, "by_their_bonds_alone": 0.094, "in_the_pure_crystal": 4.3}, "6 THz": {"by_the_defects": 0.54, "by_their_mass_alone": 0.0063, "by_their_bonds_alone": 0.52, "in_the_pure_crystal": 8.7}, "8 THz": {"by_the_defects": 2.0, "by_their_mass_alone": 0.022, "by_their_bonds_alone": 1.9, "in_the_pure_crystal": 13}, "12 THz": {"by_the_defects": 18, "by_their_mass_alone": 0.14, "by_their_bonds_alone": 16, "in_the_pure_crystal": 19}, "16 THz": {"by_the_defects": 76, "by_their_mass_alone": 0.82, "by_their_bonds_alone": 63, "in_the_pure_crystal": 21}, "24 THz": {"by_the_defects": 63, "by_their_mass_alone": 2.8, "by_their_bonds_alone": 54, "in_the_pure_crystal": 40}}}, "lowest_resonance": {"frequency_THz": 26}, "the_guest's_neighbours": [{"to": "3 C", "distance_Å": 1.47, "stretching_constant_eV_per_Å2": 14.8}, {"to": "1 C", "distance_Å": 2.04, "stretching_constant_eV_per_Å2": 6.5}], "C's_neighbours_in_the_pure_crystal": [{"to": "4 C", "distance_Å": 1.54, "stretching_constant_eV_per_Å2": 13.8}], "principal_stiffnesses_against_moving_that_atom_alone_eV_per_Å2": {"N": [29.0, 46.1, 46.1], "C in the pure crystal": [46.2, 46.2, 46.2]}}, "HSE06": {"mean_conductivity_at_300_K_W_per_m_K": {"pure": 2510, "1e17 per cm³": 2510, "1e18 per cm³": 2460, "1e19 per cm³": 2100, "1e20 per cm³": 1150, "1e21 per cm³": 483}, "defects_per_cm3_that_lower_it_by": {"a tenth": 5.3e+18, "half": 7.8e+19}, "with_1e20_defects_per_cm3": {"fall_at_300_K_percent": 54, "added_thermal_resistivity_at_300_K_m_K_per_kW": 0.47, "conductivity_at_300_K_with_part_of_the_scattering_W_per_m_K": {"the change of mass alone": 2400, "the change of the bonds alone": 1200}, "other_conductivities_W_per_m_K": {"at 200 K": {"pure": 5440, "with_defects": 2390}, "at 400 K": {"pure": 1700, "with_defects": 862}, "at 600 K": {"pure": 1060, "with_defects": 650}, "with boundaries that limit free paths to 20 nm, at 300 K": {"pure": 79.3, "with_defects": 70.6}, "with boundaries that limit free paths to 100 nm, at 300 K": {"pure": 323, "with_defects": 225}, "with boundaries that limit free paths to 1000 nm, at 300 K": {"pure": 1300, "with_defects": 587}}, "below_which_half_of_the_heat_is_carried_by_relaxation_times_at_300_K": {"frequency_THz": {"pure": 14}, "free_path_nm": {"pure": 580}}, "mean_scattering_rates_of_phonons_at_300_K_per_ns": {"4 THz": {"by_the_defects": 0.094, "by_their_mass_alone": 0.0011, "by_their_bonds_alone": 0.092, "in_the_pure_crystal": 3.3}, "6 THz": {"by_the_defects": 0.53, "by_their_mass_alone": 0.006, "by_their_bonds_alone": 0.51, "in_the_pure_crystal": 6.9}, "8 THz": {"by_the_defects": 2.0, "by_their_mass_alone": 0.021, "by_their_bonds_alone": 1.9, "in_the_pure_crystal": 11}, "12 THz": {"by_the_defects": 17, "by_their_mass_alone": 0.14, "by_their_bonds_alone": 15, "in_the_pure_crystal": 17}, "16 THz": {"by_the_defects": 76, "by_their_mass_alone": 0.76, "by_their_bonds_alone": 63, "in_the_pure_crystal": 19}, "24 THz": {"by_the_defects": 64, "by_their_mass_alone": 2.7, "by_their_bonds_alone": 55, "in_the_pure_crystal": 38}}}, "lowest_resonance": {"frequency_THz": 26}, "the_guest's_neighbours": [{"to": "3 C", "distance_Å": 1.46, "stretching_constant_eV_per_Å2": 17.1}, {"to": "1 C"}], "C's_neighbours_in_the_pure_crystal": [{"to": "4 C", "distance_Å": 1.53, "stretching_constant_eV_per_Å2": 15.6}], "principal_stiffnesses_against_moving_that_atom_alone_eV_per_Å2": {"N": [30.2, 49.9, 49.9], "C in the pure crystal": [48.9, 48.9, 48.9]}}, "PBEsol": {"mean_conductivity_at_300_K_W_per_m_K": {"pure": 2220, "1e17 per cm³": 2220, "1e18 per cm³": 2180, "1e19 per cm³": 1880, "1e20 per cm³": 1050, "1e21 per cm³": 436}, "defects_per_cm3_that_lower_it_by": {"a tenth": 5.9e+18, "half": 8.5e+19}, "with_1e20_defects_per_cm3": {"fall_at_300_K_percent": 53, "added_thermal_resistivity_at_300_K_m_K_per_kW": 0.5, "conductivity_at_300_K_with_part_of_the_scattering_W_per_m_K": {"the change of mass alone": 2120, "the change of the bonds alone": 1100}, "other_conductivities_W_per_m_K": {"at 200 K": {"pure": 4770, "with_defects": 2160}, "at 400 K": {"pure": 1510, "with_defects": 793}, "at 600 K": {"pure": 934, "with_defects": 592}, "with boundaries that limit free paths to 20 nm, at 300 K": {"pure": 79.5, "with_defects": 71.0}, "with boundaries that limit free paths to 100 nm, at 300 K": {"pure": 319, "with_defects": 224}, "with boundaries that limit free paths to 1000 nm, at 300 K": {"pure": 1210, "with_defects": 569}}, "below_which_half_of_the_heat_is_carried_by_relaxation_times_at_300_K": {"frequency_THz": {"pure": 14}, "free_path_nm": {"pure": 490}}, "mean_scattering_rates_of_phonons_at_300_K_per_ns": {"4 THz": {"by_the_defects": 0.1, "by_their_mass_alone": 0.0013, "by_their_bonds_alone": 0.098, "in_the_pure_crystal": 4.1}, "6 THz": {"by_the_defects": 0.56, "by_their_mass_alone": 0.0067, "by_their_bonds_alone": 0.54, "in_the_pure_crystal": 8.2}, "8 THz": {"by_the_defects": 2.1, "by_their_mass_alone": 0.023, "by_their_bonds_alone": 2.0, "in_the_pure_crystal": 13}, "12 THz": {"by_the_defects": 19, "by_their_mass_alone": 0.16, "by_their_bonds_alone": 17, "in_the_pure_crystal": 19}, "16 THz": {"by_the_defects": 74, "by_their_mass_alone": 0.94, "by_their_bonds_alone": 60, "in_the_pure_crystal": 22}, "24 THz": {"by_the_defects": 61, "by_their_mass_alone": 2.6, "by_their_bonds_alone": 54, "in_the_pure_crystal": 42}}}, "lowest_resonance": {"frequency_THz": 25}, "the_guest's_neighbours": [{"to": "3 C", "distance_Å": 1.47}, {"to": "1 C"}], "C's_neighbours_in_the_pure_crystal": [{"to": "4 C", "distance_Å": 1.54, "stretching_constant_eV_per_Å2": 14.2}], "principal_stiffnesses_against_moving_that_atom_alone_eV_per_Å2": {"N": [26.8, 45.6, 45.6], "C in the pure crystal": [45.1, 45.1, 45.1]}}}, "structure": {"host": {"cell_in_Å": {"r²SCAN": {"a": 3.561}, "HSE06": {"a": 3.543}, "PBEsol": {"a": 3.555}}, "sites_in_r²SCAN": [["C", "8a", 0.125, 0.125, 0.125]], "origin_choice": 2, "starting_structure": "a measured one from the Crystallography Open Database"}, "the_guest's_place_in_r²SCAN_as_fractions_of_the_cell": [0.163, 0.087, 0.087], "nearby_atoms_in_r²SCAN_in_Å_from_the_guest_with_x_along_a_and_y_in_the_plane_of_a_and_b": [["N", 0.0, 0.0, 0.0], ["C", 0.78, -0.78, 0.98], ["C", 0.78, 0.98, -0.78], ["C", -0.98, -0.78, -0.78], ["C", -1.18, 1.18, 1.18], ["C", -0.12, -1.67, -1.67], ["C", 1.67, 0.12, -1.67], ["C", 1.67, -1.67, 0.12], ["C", -1.89, -1.63, 0.14], ["C", 1.63, 1.89, 0.14], ["C", -0.14, 1.89, -1.63], ["C", -1.89, 0.14, -1.63], ["C", -0.14, -1.63, 1.89], ["C", 1.63, 0.14, 1.89], ["C", -0.16, 1.94, 1.94], ["C", -1.94, 0.16, 1.94], ["C", -1.94, 1.94, 0.16]]}, "notes": {"on all the methods": ["These values are for this defect alone, spread at random, with no clusters or precipitates. The higher concentrations may be far more than the crystal can dissolve.", "Scattering by the defect's spin, or by its hopping between equivalent distortions, is left out.", "Spin–orbit coupling is left out.", "In r²SCAN, the added resistivity at 1e20 per cm³ changes by 0.61% without the finest mesh of wavevectors, by relaxation times, and by 0.5% if the second neighbours' own force constants come from the strain alone.", "In the small supercell, one k-point leaves a force of up to 0.17 eV/Å in r²SCAN on the structure that was relaxed with several. So the defect feels its periodic images strongly there, and the other methods' differences from r²SCAN are less sure.", "The pure crystal's own force constants and scattering rates were calculated once beforehand, in 65 core-hours, which the runs below leave out."]}, "run_times": ["r²SCAN relaxation in VASP, 2 runs (64 to 216 atoms): 150 to 569 s each on 32 vCPUs (AMD EPYC).", "r²SCAN relaxation in VASP (64 atoms): 118 s on 16 vCPUs (AMD EPYC).", "r²SCAN force constants in VASP (64 atoms): 754 s on 16 vCPUs (Intel Xeon).", "the change in the force constants, and the supercell's stability, 4 runs: 1 to 3 s each on 4 vCPUs (AMD EPYC).", "r²SCAN force constants in VASP, 4 runs (216 atoms): 929 to 1,363 s each on 32 vCPUs (AMD EPYC).", "the T-matrix, and the Boltzmann equation in phono3py, 3 runs: 283 to 425 s each on 16 vCPUs (AMD EPYC, Intel Xeon).", "the scattering's phase shifts, for any resonances, 3 runs: 63 to 113 s each on 16 vCPUs (AMD EPYC).", "HSE06 relaxation in VASP (64 atoms): 227 s on 16 vCPUs (Intel Xeon).", "HSE06 single point, with the orbitals' phases, in VASP (64 atoms): 133 s on 16 vCPUs (AMD EPYC).", "HSE06 force constants in VASP (64 atoms): 2,559 s on 16 vCPUs (AMD EPYC).", "PBEsol relaxation in VASP (64 atoms): 68 s on 16 vCPUs (AMD EPYC).", "PBEsol force constants in VASP (64 atoms): 430 s on 16 vCPUs (AMD EPYC)."]}